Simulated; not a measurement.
{"formula": "BiInNbO6", "space_group": "P4_2nm", "property": "electric field gradients and quadrupole couplings", "method": {"name": "r²SCAN", "program": "dft", "known_error": "In our tests on 74 crystals, 83 quadrupole couplings of various elements lay typically 10% from the measured ones, and within 25% four times in five, though small ones can be far off."}, "notes": ["The gradients are for atoms at rest. Vzz is the tensor's principal value of largest size. A coupling is the size of eQVzz/h, for the isotope's tabulated quadrupole moment Q (Stone, IAEA, INDC(NDS)-0833, 2021, and for Bi arXiv:2503.19488). A site's number counts its element's sites in the structure's order. The gradients are calculated with harder PAW data than usual, which can change the gradients at elements other than Bi by about a tenth.", "Spin–orbit coupling is left out, which can move the gradients at and beside Bi and In. In our tests it moved some heavy elements' by next to nothing, and Bi's in Bi₂Se₃ by over half."], "caution": "Some of these results are doubtful; see the notes after them.", "values": {"sites": {"Bi": {"Vzz_1e21_V_per_m2": -13.1, "asymmetry": 0.87, "Vzz_axis": "at right angles to c (towards a neighbouring O)", "isotope": "209Bi", "quadrupole_coupling_size_MHz": 134, "highest_NQR_line_MHz": 20.9}, "In": {"Vzz_1e21_V_per_m2": 7.09, "asymmetry": 0.28, "isotope": "115In", "quadrupole_coupling_size_MHz": 132, "highest_NQR_line_MHz": 21.9}, "Nb": {"Vzz_1e21_V_per_m2": -5.97, "asymmetry": 0.95, "isotope": "93Nb", "quadrupole_coupling_size_MHz": 46.2, "highest_NQR_line_MHz": 7.1}, "O1": {"Vzz_1e21_V_per_m2": 9.23, "asymmetry": 0.71, "isotope": "17O", "quadrupole_coupling_size_MHz": 5.72, "highest_NQR_line_MHz": 1.59}, "O2": {"Vzz_1e21_V_per_m2": -5.1, "asymmetry": 0.79, "isotope": "17O", "quadrupole_coupling_size_MHz": 3.15, "highest_NQR_line_MHz": 0.864}, "O3": {"Vzz_1e21_V_per_m2": -6.92, "asymmetry": 0.64, "isotope": "17O", "quadrupole_coupling_size_MHz": 4.28, "highest_NQR_line_MHz": 1.2}}}, "structure": {"cell": {"a": 4.883, "c": 10.002}, "sites": [["Bi", "2a", 0, 0, 0], ["In", "2a", 0, 0, 0.3271], ["Nb", "2a", 0, 0, 0.6675], ["O", "4c", 0.1819, 0.1819, 0.5028], ["O", "4c", 0.192, 0.192, 0.8079], ["O", "4c", 0.2094, 0.2094, 0.1639]], "relaxed_in": "r²SCAN", "starting_structure": "a calculated one from the Alexandria database"}, "ground_state": {"method": "r²SCAN", "program": "dft", "energy_above_hull_meV_per_atom": 101, "magnetic_order": "none"}, "notes_on_the_results": {"notes": ["By Löwdin's projections, Bi's p orbital along the axis of Vzz holds 0.53 electrons, and the two across it 0.51 each on average. These counts move charge from anions to cations, so they compare only between sites with like neighbours, and to about 0.03 electron. In our tests an imbalance of under 0.2 electron followed the gradient poorly.", "At In, Nb, O1, O2 and O3, a coarser mesh of k-points may change the gradient by up to a quarter, or by 0.04 × 10²¹ V/m² where it is small.", "Where the asymmetry is near 1, Vzz's sign and axis say little.", "The remaining notes are on the crystal's structure and ground state.", "By the formula's charges, its Bi has a partly filled s shell, so in the real crystal those ions may split into two valences and open a gap. In our tests BaBiO₃, SrBiO₃ and BiO₂ were metals with one Bi site, but had gaps in lower forms with two."]}, "run_times": {"this_property": ["r²SCAN single point with electric field gradients (18 atoms, 810 k-points, 800 eV cutoff): 44 s on 16 vCPUs (AMD EPYC).", "r²SCAN single point with electric field gradients (18 atoms, 384 k-points, 800 eV cutoff): 83 s on 4 vCPUs (AMD EPYC).", "r²SCAN single point (18 atoms, 384 k-points): 44 s on 4 vCPUs (AMD EPYC).", "Together these used 20 vCPU-minutes."]}}